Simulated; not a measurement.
{"formula": "CsMoO2(NO3)3", "space_group": "C2", "property": "dielectric response", "method": {"name": "r²SCAN perturbation theory, at 0 K", "program": "dft", "known_error": "In our tests against measurements, in r²SCAN, electronic permittivities under 5, in transition metals' compounds, were typically 10% off (4 crystals), and static ones under 20 were 4% off (85, mostly measured at room temperature)."}, "notes": ["The indices and the reflectance, at normal incidence, hold well below the gap and above the vibrations, and the polarisability is by Clausius and Mossotti's relation. A single permittivity is a mean over directions, and the single index and the reflectance follow from the mean electronic permittivity. The principal indices are listed lowest first, and the birefringence is their spread.", "Tensors have x along a and y in the plane of a and b, and a Born tensor is that of the atom at its site's listed position, with a row for each direction of the field. An element's sites are numbered in the structure's order.", "The listed frequencies are harmonic, at Γ and transverse, with each degenerate set given once. Stability away from Γ wasn't calculated.", "The static permittivity is for a cell that keeps its shape, so it leaves out any part from a piezoelectric strain.", "The remaining notes are on the crystal's structure and ground state.", "In a wide-gap oxide of Ti, V, Nb, Ta, Mo or W, the gap in r²SCAN is typically 0 to 15% below the measured edge of absorption, by our tests."], "values": {"static_permittivity": 5.66, "electronic_permittivity": 2.5, "ionic_permittivity": 3.17, "refractive_index": 1.58, "principal_refractive_indices": [1.539, 1.551, 1.648], "birefringence": 0.109, "reflectance_below_the_gap": 0.051, "electronic_polarisability_Å3_per_formula_unit": 19.8, "static_permittivity_tensor": [[4.55, 0, 0.52], [0, 4.81, 0], [0.52, 0, 7.63]], "electronic_permittivity_tensor": [[2.41, 0, -0.02], [0, 2.37, 0], [-0.02, 0, 2.71]], "born_charges_e": [{"site": "Cs1", "mean": 1.47, "tensor": [[1.56, 0, -0.22], [0, 1.38, 0], [-0.11, 0, 1.47]]}, {"site": "Cs2", "mean": 1.42, "tensor": [[1.42, 0, -0.05], [0, 1.5, 0], [-0.04, 0, 1.35]]}, {"site": "Mo", "mean": 3.95, "tensor": [[3.4, 0.34, -0.05], [0.16, 3.56, -0.43], [0.59, -0.82, 4.9]]}, {"site": "N1", "mean": 1.69, "tensor": [[2.46, -0.94, 0.28], [-0.78, 1.69, -0.94], [0.09, -0.96, 0.93]]}, {"site": "N2", "mean": 2.08, "tensor": [[1.22, -0.93, -0.6], [-0.36, 1.85, -1.03], [-1.3, -0.52, 3.15]]}, {"site": "N3", "mean": 2.12, "tensor": [[1.48, 0.9, 0.21], [1.02, 1.08, 0.39], [-0.16, -0.49, 3.8]]}, {"site": "O1", "mean": -0.89, "tensor": [[-1.35, 0.72, -0.34], [0.68, -0.87, 0.31], [-0.28, 0.32, -0.44]]}, {"site": "O2", "mean": -0.99, "tensor": [[-0.72, -0.3, -0.43], [-0.44, -0.58, -0.47], [-0.46, -0.23, -1.66]]}, {"site": "O3", "mean": -0.95, "tensor": [[-1.68, 0.43, 0.44], [0.28, -0.42, 0.08], [0.34, 0.06, -0.75]]}, {"site": "O4", "mean": -1.05, "tensor": [[-0.46, 0.21, -0.04], [0.02, -1.17, 0.75], [0.19, 0.74, -1.52]]}, {"site": "O5", "mean": -1.34, "tensor": [[-0.69, 0.05, 0.5], [-0.1, -0.78, 0.7], [0.78, 0.65, -2.55]]}, {"site": "O6", "mean": -1.06, "tensor": [[-1.22, 0.54, -0.15], [0.36, -1.13, 0.51], [-0.05, 0.51, -0.83]]}, {"site": "O7", "mean": -1.04, "tensor": [[-0.38, -0.16, -0.12], [-0.03, -1.7, -0.57], [-0.06, -0.68, -1.05]]}, {"site": "O8", "mean": -1.45, "tensor": [[-0.54, -0.11, 0.02], [-0.22, -0.53, -0.32], [-0.15, -0.07, -3.27]]}, {"site": "O9", "mean": -0.89, "tensor": [[-1.37, 0.17, 0.11], [0.25, -0.75, 0.26], [0.09, 0.3, -0.55]]}, {"site": "O10", "mean": -0.81, "tensor": [[-0.68, 0.59, 0.19], [0.45, -1.01, 0.02], [0.28, -0.02, -0.74]]}, {"site": "O11", "mean": -0.82, "tensor": [[-0.95, -0.56, 0.1], [-0.61, -0.68, 0.03], [0.17, 0.22, -0.82]]}], "infrared_active_frequencies_cm-1": [32, 35, 37, 39, 42, 46, 48, 50, 56, 57, 63, 66, 70, 70, 72, 76, 80, 89, 91, 99, 102, 105, 106, 116, 125, 125, 138, 140, 143, 159, 162, 162, 163, 182, 182, 202, 205, 216, 217, 223, 224, 234, 243, 255, 258, 275, 277, 317, 321, 347, 356, 398, 400, 667, 668, 692, 692, 708, 708, 747, 749, 760, 761, 773, 774, 781, 781, 787, 788, 802, 803, 877, 885, 930, 949, 970, 974, 1015, 1016, 1046, 1047, 1278, 1279, 1285, 1293, 1297, 1315, 1564, 1573, 1598, 1610, 1625, 1630], "permittivity_that_each_adds": [0.07, 0.13, 0.68, 0.0, 0.07, 0.18, 0.17, 0.03, 0.01, 0.0, 0.17, 0.2, 0.08, 0.0, 0.02, 0.03, 0.02, 0.06, 0.0, 0.04, 0.04, 0.06, 0.0, 0.06, 0.02, 0.01, 0.01, 0.01, 0.0, 0.01, 0.0, 0.04, 0.01, 0.0, 0.0, 0.02, 0.0, 0.01, 0.0, 0.01, 0.08, 0.08, 0.01, 0.03, 0.02, 0.0, 0.0, 0.01, 0.0, 0.26, 0.03, 0.02, 0.0, 0.0, 0.0, 0.0, 0.0, 0.0, 0.0, 0.05, 0.0, 0.0, 0.0, 0.01, 0.0, 0.0, 0.0, 0.0, 0.0, 0.0, 0.0, 0.0, 0.1, 0.0, 0.01, 0.01, 0.01, 0.01, 0.01, 0.0, 0.0, 0.0, 0.0, 0.05, 0.0, 0.0, 0.0, 0.02, 0.01, 0.01, 0.01, 0.0, 0.01], "other_optical_frequencies_cm-1": [], "highest_polar_longitudinal_frequency_cm-1": 1644}, "structure": {"cell": {"a": 13.052, "b": 8.397, "c": 10.012, "beta": 114.56}, "sites": [["Cs", "2a", 0, 0, 0], ["Cs", "2b", 0, 0.3918, 0.5], ["Mo", "4c", 0.1951, 0.8877, 0.7113], ["N", "4c", 0.1243, 0.5866, 0.2161], ["N", "4c", 0.1535, 0.0261, 0.4169], ["N", "4c", 0.1765, 0.3521, 0.958], ["O", "4c", 0.0386, 0.6616, 0.1844], ["O", "4c", 0.0938, 0.2954, 0.8605], ["O", "4c", 0.0919, 0.9415, 0.7615], ["O", "4c", 0.115, 0.1327, 0.3281], ["O", "4c", 0.1363, 0.0444, 0.5402], ["O", "4c", 0.1458, 0.4621, 0.2998], ["O", "4c", 0.1543, 0.7141, 0.6192], ["O", "4c", 0.1939, 0.2998, 0.0955], ["O", "4c", 0.1997, 0.6189, 0.1718], ["O", "4c", 0.2029, 0.9084, 0.4047], ["O", "4c", 0.2422, 0.4457, 0.9457]], "relaxed_in": "r²SCAN", "starting_structure": "a calculated one from the Materials Project"}, "ground_state": {"method": "r²SCAN", "program": "dft", "energy_above_hull_meV_per_atom": 0, "magnetic_order": "none"}, "notes_on_the_results": {"notes": ["Of the 3.17 that the ions add to the mean permittivity, 0.68 comes from the vibration at 37 cm⁻¹ (kinetic energy 53% O, 33% Cs and 11% N) and 0.26 from that at 347 cm⁻¹ (59% O and 34% Mo). The lowest vibration that adds 0.1 or more is at 35 cm⁻¹ (40% O, 35% Cs and 16% Mo), and adds 0.13. The polar vibrations' mean frequency, weighted by what each adds and taken over inverse squares, is 57 cm⁻¹. That leaves out those under 35 cm⁻¹, which together add only 0.07.", "The lowest optical vibration's kinetic energy is 79% Cs and 15% O, and the highest one's 69% N and 31% O."]}, "run_times": {"this_property": ["r²SCAN DFPT Γ-point phonons, permittivity and Born charges with their ground state (32 atoms, 18 k-points, further k-points of its own for the field's response): 66 s on 16 vCPUs (AMD EPYC)."]}}